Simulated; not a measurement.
{"formula": "Sr2SnSbAs", "space_group": "P2_1/m", "property": "lattice thermal conductivity", "of": {"temperature_K": 600}, "method": {"name": "the phonons' Boltzmann equation with three-phonon, four-phonon and isotope scattering, and wave-like tunnelling between branches, on forces from r²SCAN+rVV10", "program": "The DFT code, phono3py 4.13 and FourPhonon 1.3, with our own scripts for the force constants", "known_error": "In our test of r²SCAN near 300 K on 7 crystals with such strongly damped phonons, it was typically a factor of 1.4 from the measured value, and mostly too low."}, "notes": ["Sb and As are ordered here on sites with like surroundings, over which a real sample may mix them at random. The conductivity is the ordered model's. Scattering by disorder is left out, so the disordered alloy's may be several times lower, above all where it mixes unlike masses.", "The conductivity is a mean over directions, for the perfect lattice as it is at 0 K, whether or not that survives to this temperature.", "The force constants were fitted to the forces in 142 randomly displaced supercells, with Born charges found by perturbation theory with r²SCAN.", "The strongest bonds set the cubic forces' share, which says little of a loosely held atom.", "The carriers' medians are weighted by the heat that each mode carries, and that of the free path needn't be the product of the other two. These medians follow whichever modes still carry the heat, so more scattering can raise them.", "Branches are counted from the lowest at each wavevector.", "The phonons' mesh has 945 wavevectors, and a listed mode's share of the heat is that of all its equivalent wavevectors together. The modes nearest Γ also stand for the longer waves that the mesh misses, so their shares, and those of the lowest frequencies, depend on the mesh.", "Tunnelling between branches is in the conductivity, and is left out of the shares of the heat and of the medians.", "An element's sites are numbered in the order in which the structure lists them.", "Wavevectors q are in the reciprocal axes of the conventional cell.", "The values leave out spin–orbit coupling.", "The remaining notes are on the crystal's structure and ground state.", "Without spin–orbit coupling, a narrow gap in r²SCAN+rVV10 of a compound of Sb, Te, Hg or Tl can be too wide as well as too narrow."], "caution": "Some of these results are doubtful; see the notes after them.", "structure": {"cell": {"a": 7.05, "b": 4.49, "c": 11.239, "beta": 107.03}, "sites": [["Sr", "2e", 0.1617, 0.25, 0.379], ["Sr", "2e", 0.7778, 0.25, 0.019], ["Sn", "2e", 0.3398, 0.25, 0.7783], ["Sb", "2e", 0.6613, 0.25, 0.3838], ["As", "2e", 0.9781, 0.25, 0.8165]], "relaxed_in": "r²SCAN+rVV10", "starting_structure": "a calculated one from the Alexandria database"}, "values": {"conductivity_W_per_m_K": 0.95, "conductivity_by_axis_W_per_m_K": {"a": 0.68, "b": 1.3, "c": 0.84}, "isotopically_pure_conductivity_W_per_m_K": 0.95, "conductivity_in_100_nm_grains_W_per_m_K": 0.75, "conductivity_by_axis_within_one_100_nm_grain_W_per_m_K": {"a": 0.58, "b": 1.1, "c": 0.65}, "frequency_below_which_heat_is_carried_in_100_nm_grains_cm-1": {"50%": 38, "90%": 86}, "percent_of_heat_by_the_lowest_three_branches_in_100_nm_grains": 62, "lattice_thermal_diffusivity_mm2_per_s": 0.78, "isochoric_heat_capacity_MJ_per_m3_K": 1.21, "heat_carriers": {"median_free_path_nm": 14, "median_speed_km_per_s": 1.6, "median_lifetime_ps": 7.9, "percent_of_heat_capacity_that_carries_half_the_heat": 1.1}, "frequency_below_which_heat_is_carried_cm-1": {"50%": 29, "90%": 79}, "percent_of_heat_by_frequency_cm-1": {"0 to 10": 6, "10 to 20": 25, "20 to 30": 21, "30 to 40": 12, "40 to 50": 11, "50 to 60": 8, "60 to 70": 5, "70 to 80": 3, "80 to 90": 3, "90 to 100": 1, "over 100": 5}, "percent_of_heat_by_branch": {"1": 21, "2": 25, "3": 25, "4": 7, "5": 3, "6": 3, "7 to 30": 17}, "modes_that_carry_the_most_heat": [{"branch": 3, "at": "q = (0, 1/15, 0)", "equivalent_wavevectors": 2, "frequency_cm-1": 19, "speed_km_per_s": 3.7, "lifetime_ps": 46, "percent_of_heat": 3.8}, {"branch": 3, "at": "q = (1/9, 1/15, 0)", "equivalent_wavevectors": 4, "frequency_cm-1": 23, "speed_km_per_s": 3.1, "lifetime_ps": 27, "percent_of_heat": 2.8}, {"branch": 2, "at": "q = (0, 1/15, 1/7)", "equivalent_wavevectors": 4, "frequency_cm-1": 12, "speed_km_per_s": 1.8, "lifetime_ps": 89, "percent_of_heat": 2.8}, {"branch": 3, "at": "q = (0, 0, 1/7)", "equivalent_wavevectors": 2, "frequency_cm-1": 15, "speed_km_per_s": 3.4, "lifetime_ps": 40, "percent_of_heat": 2.3}, {"branch": 3, "at": "q = (1/9, 1/15, −1/7)", "equivalent_wavevectors": 4, "frequency_cm-1": 26, "speed_km_per_s": 3.4, "lifetime_ps": 16, "percent_of_heat": 1.8}, {"branch": 1, "at": "q = (0, 0, 1/7)", "equivalent_wavevectors": 2, "frequency_cm-1": 8, "speed_km_per_s": 1.7, "lifetime_ps": 120, "percent_of_heat": 1.7}, {"branch": 3, "at": "q = (0, 1/15, 1/7)", "equivalent_wavevectors": 4, "frequency_cm-1": 25, "speed_km_per_s": 3.6, "lifetime_ps": 13, "percent_of_heat": 1.6}, {"branch": 1, "at": "q = (1/9, 0, 0)", "equivalent_wavevectors": 2, "frequency_cm-1": 7, "speed_km_per_s": 1.3, "lifetime_ps": 140, "percent_of_heat": 1.4}], "heat_capacity_weighted_anharmonic_linewidth_percent_of_frequency": 4.4, "cubic_forces_at_classical_thermal_displacements_percent_of_harmonic": 29, "four_phonon_percent_of_heat_carrying_phonons_scattering": 12, "tunnelling_percent_of_conductivity": 15}, "ground_state": {"method": "r²SCAN+rVV10", "program": "dft", "energy_above_hull_meV_per_atom": 70, "magnetic_order": "none"}, "notes_on_the_results": {"notes": ["The conductivity would be 12% higher without four-phonon scattering, and 1% lower in the relaxation-time approximation.", "Our own correction for the longest sound waves, which phono3py's mesh samples poorly, gives 10% of the conductivity.", "The grains' walls are taken to scatter every phonon. The conductivity in grains includes 0.14 W/(m K) of tunnelling, which was calculated again with the walls' scattering added to the modes' widths. The values by axis within one grain include tunnelling.", "Tunnelling isn't calculated again for the mean values without four-phonon scattering and with one isotope of each element, but is held at 0.14 W/(m K).", "By the fitted force constants, the lowest optical mode at Γ is 43 cm⁻¹, moving the atoms mostly along a, with 51% of its kinetic energy on Sb, 31% on Sr (30% on Sr1) and 11% on Sn; and the lowest mode of the waves that double the cell, at q = (0, 0, 1/2), is 21 cm⁻¹, moving the atoms mostly along a, with 32% of its kinetic energy on Sr (22% on Sr2), 29% on Sn, 21% on Sb and 18% on As. Under 40 cm⁻¹ the fit can be off by tens of cm⁻¹, and can hide a weak instability. A mode can be low because its atoms are heavy, so these shares needn't show which atom is held most loosely.", "At 600 K its phonons are strongly damped. Heat then also shifts their frequencies, which is left out, and can change the value by a third or more.", "A separate calculation of its harmonic spectrum, by frozen waves, found no imaginary mode at its own wavevectors."]}, "run_times": {"this_property": ["Drawing of randomly displaced supercells: 1 s on 4 vCPUs (AMD EPYC).", "r²SCAN+rVV10 single point, 146 runs: from 8 s (40 atoms, 6 k-points) to 48 s (40 atoms, 2×2×2 k-mesh) on 16 vCPUs, summing to 48 min.", "r²SCAN DFPT permittivity and Born charges with their ground state (10 atoms, 72 k-points, 360-point k-mesh for the density and further k-points of its own for the field's response): 3.2 min on 16 vCPUs (Intel Xeon).", "phono3py and FourPhonon, phonon Boltzmann transport with three-phonon scattering and randomly sampled four-phonon processes, after a fit of force constants to given forces (10 atoms, 945 three-phonon q-points): 4.4 min on 16 vCPUs (Intel Xeon).", "Together these used 15 vCPU-hours."]}}